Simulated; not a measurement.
{"formula": "Mg3RhIr2Sn3", "space_group": "P-62m", "property": "Mössbauer parameters", "of": {"nucleus": "119Sn"}, "method": {"name": "r²SCAN", "program": "dft", "known_error": "In our tests its isomer shifts missed 27 measured ones by 0.12 mm/s on average, and its splittings were typically a quarter off, and too large for tin(II)."}, "notes": ["The parameters are for atoms at rest. Velocities are for the γ ray of 23.87 keV. The splitting has the sign of eQVzz, for the excited level's tabulated quadrupole moment Q of −132 mb (Stone, IAEA, INDC(NDS)-0833, 2021).", "The isomer shift is against CaSnO₃ or SnO₂, from the density at the nucleus by a straight line that is fitted to the measured shifts of 27 sites. How well it ranks similar crystals hasn't been tested.", "Spin–orbit coupling is left out, which can move the gradients at and beside Ir and Sn. In our tests it moved some heavy elements' by next to nothing, and Bi's in Bi₂Se₃ by over half."], "structure": {"cell": {"a": 7.52, "c": 3.291}, "sites": [["Mg", "3f", 0.3853, 0, 0], ["Rh", "1a", 0, 0, 0], ["Ir", "2d", "1/3", "2/3", 0.5], ["Sn", "3g", 0.7158, 0, 0.5]], "relaxed_in": "r²SCAN", "starting_structure": "a calculated one from the Alexandria database"}, "values": {"sites": {"Sn": {"isomer_shift_mm_per_s": 1.71, "quadrupole_splitting_mm_per_s": -1.09, "Vzz_1e21_V_per_m2": 12.9, "asymmetry": 0.32, "Vzz_axis": "along c"}}}, "ground_state": {"method": "r²SCAN", "program": "dft", "energy_above_hull_meV_per_atom": 55, "magnetic_order": "none"}, "notes_on_the_results": {"notes": ["By Löwdin's projections, Sn's valence shell holds 1.51 s and 3.10 p electrons, of which the p orbital along the axis of Vzz holds 0.92 electrons, and the two across it 1.09 each on average. These counts move charge from anions to cations, so they compare only between sites with like neighbours, and to about 0.03 electron. In our tests an imbalance of under 0.2 electron followed the gradient poorly. In a few test crystals an s electron was worth about +3.6 mm/s of shift, and a p electron −0.4."]}, "run_times": {"this_property": ["r²SCAN single point with electric field gradients (9 atoms, 3,025 k-points): 17 s on 16 vCPUs (AMD EPYC).", "r²SCAN single point with electric field gradients (9 atoms, 1,539 k-points): 36 s on 4 vCPUs (AMD EPYC).", "r²SCAN single point (9 atoms, 735 k-points): 29 s on 4 vCPUs (AMD EPYC).", "Together these used 8.9 vCPU-minutes."]}}